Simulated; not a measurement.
{"material": "amorphous Ga₀.₈Hf₀.₂O₁.₃₇N₀.₁₅ on GaN", "family": "amorphous insulators on GaN and silicon carbide", "design": {"channel": "GaN", "host": "Ga", "guest": "Hf", "share": 0.2, "nitrogen": 0.1}, "what": "one cell of amorphous Ga₀.₈Hf₀.₂O₁.₃₇N₀.₁₅", "formula": "Ga37Hf9N7O63", "method": "Quenched from the melt with the learned potential PET-MAD, which also gave the vibrations, and relaxed with its cell in r²SCAN (our DFT code). The gap with vibrations is from one snapshot, so its difference from the gap at rest is noisy. A gap is at Γ. It passes over one filled level for every 20 anions, and up to as many empty ones that are spread over fewer than ten atoms. The optical permittivity is from r²SCAN in VASP.", "check_against_measurements": {"summary": "Barriers for holes were compared with 18 photoemission values from three groups, mostly of simple oxides on GaN. A change of insulator within one group's values was 0.63 eV off, against 1.03 eV for predicting no change, but among the metal oxides alone it was hardly better than predicting no change. Barriers for electrons failed the same check (1.6 eV off, no better than no change), and oxynitrides, the interface's own dipole and the other properties are unchecked.", "properties": {"barrier for holes": {"bar": "missed, with an error in a change of 0.63 eV, where 0.5 was allowed and predicting no change gives 1.03", "least_change_taken_as_resolved": "0.65 eV"}}, "failed": {"barrier for electrons": "an error in a change of 1.63 eV, against a bar of 0.50 and 1.60 for predicting no change"}}, "known_limit": "Against 12 measured cases on GaN and SiC, ten of this method's conduction edges were within about 0.8 eV, as often high as low. MgO's was about 3 eV too low, and that of an oxide of Al and Ti 1.5 eV too high. So a change in the barrier for electrons between insulators was no better than predicting none.", "caveats": ["By our own rule, a cell is partly crystallised if its cations' strongest Bragg peak is over half a perfect crystal's. Glassy ones have 0.15 to 0.4 of it, and some lie between.", "The hybrid's gaps of these glasses can miss those of real films by about 2 eV either way. Silica's is 9.9 eV against a measured 8.9 (Afanas'ev and Stesmans, 2000), and MgO's barriers on GaN are 2.3 eV for holes and 0.1 for electrons, against a measured 1.2 and 2.8 (Supardan and colleagues, 2019)."], "quench_ps": 14.7, "partly_crystallised": false, "density_g_cm3": 5.734, "optical_permittivity_zz": 3.655, "gap_ev": {"r2scan": 2.902, "hse06": 3.941, "dielectric_dependent_pbe0": 4.891, "dielectric_dependent_pbe0_with_vibrations": 4.61}, "cations": {"Ga": {"anions_around": 4.297, "median_bond_angstrom": 1.891}, "Hf": {"anions_around": 6.222, "median_bond_angstrom": 2.107}}, "largest_force_left_ev_angstrom": 0.035, "structure_from_learned_potential": {"lattice_angstrom": [[11.56, 0.0, 0.0], [0.0, 11.56, 0.0], [0.0, 0.0, 11.56]], "sites_fractional": [["O", 0.1061, 0.4306, 0.8094], ["Hf", 0.5354, 0.6644, 0.6509], ["O", 0.9067, 0.3572, 0.9251], ["Ga", 0.327, 0.7989, 0.8358], ["Ga", 0.9383, 0.0845, 0.3618], ["O", 0.1456, 0.587, 0.5906], ["Hf", 0.6948, 0.8962, 0.5541], ["Ga", 0.1983, 0.3129, 0.7569], ["Ga", 0.0559, 0.798, 0.7891], ["O", 0.0243, 0.69, 0.8962], ["O", 0.3184, 0.9571, 0.8389], ["O", 0.3867, 0.04, 0.4438], ["N", 0.0776, 0.571, 0.1072], ["O", 0.8526, 0.1328, 0.8175], ["Ga", 0.5961, 0.077, 0.0086], ["N", 0.9304, 0.6581, 0.3403], ["O", 0.8739, 0.7615, 0.133], ["Ga", 0.6604, 0.5035, 0.1616], ["O", 0.2042, 0.7879, 0.7278], ["O", 0.9416, 0.233, 0.4773], ["O", 0.2063, 0.1829, 0.4311], ["Hf", 0.2146, 0.998, 0.4442], ["O", 0.2988, 0.8481, 0.4939], ["Ga", 0.3598, 0.0299, 0.175], ["O", 0.4098, 0.7393, 0.3117], ["O", 0.3531, 0.3749, 0.7434], ["Ga", 0.5134, 0.1292, 0.4666], ["Ga", 0.9363, 0.6207, 0.1759], ["O", 0.7132, 0.0241, 0.661], ["Ga", 0.2307, 0.7286, 0.5802], ["O", 0.5446, 0.0782, 0.8465], ["Ga", 0.2747, 0.298, 0.0741], ["Ga", 0.1959, 0.0325, 0.769], ["O", 0.9298, 0.8082, 0.6911], ["O", 0.3684, 0.62, 0.581], ["Ga", 0.7736, 0.8289, 0.0331], ["O", 0.1048, 0.274, 0.0269], ["O", 0.7086, 0.8364, 0.2885], ["O", 0.0636, 0.961, 0.8199], ["O", 0.9497, 0.9422, 0.2684], ["Ga", 0.041, 0.6158, 0.4627], ["O", 0.1798, 0.5407, 0.379], ["Ga", 0.8338, 0.523, 0.3676], ["O", 0.8396, 0.8604, 0.4723], ["Ga", 0.3885, 0.0983, 0.8972], ["O", 0.7836, 0.1169, 0.3146], ["Ga", 0.6198, 0.5949, 0.938], ["Ga", 0.4596, 0.3189, 0.6378], ["O", 0.205, 0.0616, 0.6166], ["O", 0.3378, 0.5597, 0.1642], ["O", 0.4698, 0.5192, 0.9294], ["N", 0.2129, 0.0118, 0.2545], ["Ga", 0.764, 0.3254, 0.0083], ["Ga", 0.4526, 0.3722, 0.8736], ["O", 0.6056, 0.997, 0.4363], ["O", 0.7016, 0.4705, 0.0], ["O", 0.5752, 0.6306, 0.104], ["O", 0.6298, 0.3447, 0.1753], ["O", 0.565, 0.5253, 0.3067], ["Ga", 0.7475, 0.2714, 0.2729], ["Hf", 0.674, 0.1596, 0.7597], ["O", 0.6834, 0.2077, 0.941], ["O", 0.5386, 0.1843, 0.6129], ["O", 0.6016, 0.1352, 0.1592], ["N", 0.7451, 0.383, 0.4002], ["O", 0.4332, 0.0229, 0.0319], ["Hf", 0.4506, 0.8689, 0.4057], ["O", 0.4845, 0.9572, 0.2522], ["O", 0.0348, 0.172, 0.2573], ["Ga", 0.19, 0.5138, 0.2216], ["Ga", 0.9783, 0.8813, 0.5468], ["Ga", 0.8642, 0.8087, 0.3064], ["N", 0.7942, 0.3267, 0.6812], ["O", 0.7204, 0.7217, 0.9249], ["O", 0.9863, 0.0559, 0.0478], ["O", 0.6358, 0.5717, 0.7767], ["O", 0.6906, 0.7721, 0.6789], ["O", 0.8154, 0.5148, 0.2025], ["Ga", 0.119, 0.712, 0.0212], ["Ga", 0.9856, 0.2023, 0.1104], ["Ga", 0.7961, 0.7876, 0.793], ["Ga", 0.4697, 0.6288, 0.2284], ["O", 0.5715, 0.3337, 0.767], ["O", 0.5504, 0.2491, 0.3682], ["O", 0.8469, 0.277, 0.1384], ["Hf", 0.6576, 0.9931, 0.2537], ["O", 0.2497, 0.4344, 0.9875], ["N", 0.3484, 0.1997, 0.1898], ["O", 0.0856, 0.7738, 0.4991], ["O", 0.053, 0.2205, 0.7293], ["O", 0.4113, 0.2585, 0.9722], ["O", 0.6864, 0.9542, 0.076], ["O", 0.5512, 0.7892, 0.523], ["Ga", 0.9379, 0.0242, 0.8979], ["Ga", 0.8491, 0.3498, 0.5268], ["Ga", 0.6828, 0.4416, 0.7037], ["Ga", 0.9154, 0.2789, 0.7838], ["O", 0.1894, 0.342, 0.592], ["O", 0.195, 0.3566, 0.2159], ["O", 0.2558, 0.1711, 0.8285], ["O", 0.4245, 0.3909, 0.4998], ["N", 0.0305, 0.0237, 0.4861], ["O", 0.8431, 0.8969, 0.901], ["O", 0.2741, 0.6998, 0.9548], ["Ga", 0.5794, 0.4196, 0.4285], ["Ga", 0.2008, 0.1991, 0.2762], ["O", 0.1339, 0.8516, 0.0774], ["O", 0.4574, 0.7376, 0.7793], ["Ga", 0.5019, 0.2488, 0.2112], ["Hf", 0.0878, 0.1911, 0.558], ["Ga", 0.3396, 0.5654, 0.0043], ["Ga", 0.0772, 0.9599, 0.1697], ["Hf", 0.266, 0.4816, 0.5227], ["Hf", 0.0655, 0.4345, 0.9674], ["O", 0.932, 0.4904, 0.4961], ["O", 0.6071, 0.5027, 0.5724]]}, "structure_after_r2scan": {"lattice_angstrom": [[11.307, -0.059, 0.082], [-0.059, 11.466, 0.331], [0.082, 0.331, 11.832]], "sites_fractional": [["O", 0.1138, 0.4243, 0.7999], ["Hf", 0.5412, 0.66, 0.651], ["O", 0.9089, 0.3705, 0.9124], ["Ga", 0.3381, 0.7919, 0.8361], ["Ga", 0.9363, 0.0834, 0.3567], ["O", 0.1432, 0.5816, 0.5913], ["Hf", 0.6912, 0.9063, 0.5574], ["Ga", 0.1976, 0.3045, 0.7461], ["Ga", 0.059, 0.7859, 0.7985], ["O", 0.0515, 0.6586, 0.9015], ["O", 0.3326, 0.9505, 0.8331], ["O", 0.3802, 0.0323, 0.4388], ["N", 0.0793, 0.5766, 0.1193], ["O", 0.8558, 0.1306, 0.8306], ["Ga", 0.5944, 0.087, 0.0106], ["N", 0.9286, 0.6624, 0.3432], ["O", 0.8502, 0.7583, 0.1421], ["Ga", 0.664, 0.5128, 0.1605], ["O", 0.2098, 0.7777, 0.7339], ["O", 0.9464, 0.2328, 0.4716], ["O", 0.204, 0.1717, 0.4262], ["Hf", 0.2058, 0.9814, 0.4374], ["O", 0.3026, 0.8386, 0.4964], ["Ga", 0.3541, 0.0283, 0.1753], ["O", 0.4065, 0.7377, 0.3158], ["O", 0.3515, 0.3809, 0.7331], ["Ga", 0.5033, 0.1294, 0.4664], ["Ga", 0.9369, 0.6277, 0.1822], ["O", 0.7196, 0.0263, 0.6665], ["Ga", 0.2327, 0.7221, 0.5895], ["O", 0.5481, 0.082, 0.8522], ["Ga", 0.2654, 0.3052, 0.0683], ["Ga", 0.205, 0.0172, 0.7608], ["O", 0.9324, 0.8018, 0.702], ["O", 0.3722, 0.6165, 0.5877], ["Ga", 0.7622, 0.8294, 0.0337], ["O", 0.1021, 0.2926, 0.0227], ["O", 0.6917, 0.8375, 0.2999], ["O", 0.071, 0.9485, 0.8275], ["O", 0.9374, 0.9435, 0.2657], ["Ga", 0.0408, 0.6166, 0.4632], ["O", 0.1804, 0.5399, 0.3824], ["Ga", 0.8304, 0.5236, 0.372], ["O", 0.8322, 0.8538, 0.4786], ["Ga", 0.3862, 0.0962, 0.896], ["O", 0.7817, 0.1245, 0.3115], ["Ga", 0.6243, 0.593, 0.9282], ["Ga", 0.4603, 0.3163, 0.6358], ["O", 0.1942, 0.0378, 0.6112], ["O", 0.3436, 0.5579, 0.1723], ["O", 0.4785, 0.5098, 0.9321], ["N", 0.2085, 0.9889, 0.255], ["Ga", 0.7679, 0.3358, 0.0029], ["Ga", 0.4467, 0.3741, 0.8633], ["O", 0.6051, 0.0045, 0.4352], ["O", 0.7191, 0.4872, 0.0072], ["O", 0.5665, 0.6329, 0.0997], ["O", 0.6237, 0.3545, 0.1785], ["O", 0.5769, 0.5371, 0.3096], ["Ga", 0.7472, 0.2821, 0.2706], ["Hf", 0.6826, 0.1601, 0.7615], ["O", 0.6817, 0.2223, 0.9393], ["O", 0.5325, 0.1801, 0.6087], ["O", 0.5977, 0.1429, 0.1553], ["N", 0.7437, 0.3775, 0.4035], ["O", 0.4273, 0.0249, 0.0336], ["Hf", 0.454, 0.8656, 0.4038], ["O", 0.4841, 0.9628, 0.2528], ["O", 0.0368, 0.1711, 0.251], ["Ga", 0.1895, 0.5165, 0.2282], ["Ga", 0.9724, 0.8746, 0.552], ["Ga", 0.8507, 0.8078, 0.3114], ["N", 0.7962, 0.318, 0.6804], ["O", 0.7058, 0.7329, 0.9228], ["O", 0.9927, 0.0642, 0.0481], ["O", 0.6509, 0.5658, 0.774], ["O", 0.6871, 0.7797, 0.684], ["O", 0.8186, 0.5132, 0.2123], ["Ga", 0.1333, 0.7111, 0.0319], ["Ga", 0.9871, 0.2105, 0.1068], ["Ga", 0.7896, 0.8011, 0.7954], ["Ga", 0.4731, 0.6359, 0.2321], ["O", 0.569, 0.3304, 0.7605], ["O", 0.5375, 0.2511, 0.3645], ["O", 0.8458, 0.2835, 0.1337], ["Hf", 0.6594, 0.0004, 0.2509], ["O", 0.2499, 0.4542, 0.9869], ["N", 0.3398, 0.1986, 0.1834], ["O", 0.0862, 0.7754, 0.5027], ["O", 0.051, 0.2162, 0.7213], ["O", 0.3919, 0.2588, 0.9607], ["O", 0.687, 0.961, 0.0779], ["O", 0.5531, 0.7909, 0.5268], ["Ga", 0.9497, 0.0199, 0.9065], ["Ga", 0.8504, 0.3416, 0.5265], ["Ga", 0.6893, 0.439, 0.698], ["Ga", 0.9205, 0.2801, 0.7861], ["O", 0.1971, 0.3299, 0.5832], ["O", 0.1949, 0.3612, 0.2154], ["O", 0.2596, 0.1605, 0.8094], ["O", 0.4291, 0.396, 0.4985], ["N", 0.0213, 0.0188, 0.482], ["O", 0.8504, 0.8922, 0.9067], ["O", 0.2921, 0.7106, 0.9721], ["Ga", 0.581, 0.4237, 0.428], ["Ga", 0.1993, 0.2085, 0.2777], ["O", 0.0952, 0.8538, 0.0611], ["O", 0.4635, 0.7182, 0.7843], ["Ga", 0.495, 0.2506, 0.2126], ["Hf", 0.088, 0.1785, 0.5553], ["Ga", 0.3588, 0.5691, 0.0165], ["Ga", 0.0714, 0.9566, 0.1677], ["Hf", 0.2685, 0.4819, 0.5246], ["Hf", 0.0691, 0.4633, 0.9468], ["O", 0.9282, 0.4894, 0.499], ["O", 0.615, 0.5076, 0.5703]]}, "run_times": ["r²SCAN and HSE06 on the channel's crystal in our DFT code (4 atoms): 11 s on 16 vCPUs (Intel Xeon).", "melt, quench and vibrations of the glass with PET-MAD, 6 runs (116 atoms): 2,248 to 2,426 s each on 4 vCPUs (AMD EPYC).", "r²SCAN relaxation of the glass in our DFT code, 6 runs (116 atoms): 146 to 1,427 s each on 16 vCPUs (AMD EPYC, Intel Xeon).", "levels of the glass in our DFT code, once with HSE06 and twice with dielectric-dependent PBE0, 6 runs (116 atoms): 472 to 779 s each on 16 vCPUs (AMD EPYC, Intel Xeon).", "melt and quench of the insulator on the channel with PET-MAD, 10 runs (303 atoms): 1,149 to 3,155 s each on 16 vCPUs (AMD EPYC, Intel Xeon).", "r²SCAN relaxation of the stack in our DFT code, 10 runs (393 atoms): 376 to 1,009 s each on 16 vCPUs (AMD EPYC, Intel Xeon)."]}